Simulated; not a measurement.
{"formula": "GaP", "space_group": "P4_2/mnm", "property": "band gap", "method": {"name": "HSE06, without phonons or spin–orbit coupling, but for the values that name the coupling", "program": "dft", "known_error": "In our tests on 150 semiconductors to which it gave 1 to 4 eV, HSE06 missed the measured gap by 0.3 eV on average, and was up to about 1 eV too narrow in ionic ones."}, "values": {"band_gap_eV": 1.86, "gap_type": "indirect", "valence_top_at": "Γ", "conduction_bottom_at": "A", "least_direct_gap_eV": 2.09, "least_direct_gap_at": "Γ", "band_gap_with_spin_orbit_eV": 1.83}, "measured": ["Measured on GaP (F-43m): band gap 2.26 eV (approximate).", "Measured on GaP (F-43m): band gap 2.24 eV (p-type).", "Measured on GaP (sphalerite, F-43m): band gap 2.24 eV (298 K).", "Measured on GaP (F-43m): smallest direct gap 2.9 eV (0 K).", "Measured on GaP (F-43m): smallest direct gap 2.78 eV (298 K, at zone centre).", "Measured on GaP (zincblende, F-43m): smallest direct gap 2.78 eV (300 K, at zone centre)."], "structure": {"cell": {"a": 6.655, "c": 3.859}, "sites": [["Ga", "4f", 0.1758, 0.1758, 0], ["P", "4g", 0.1832, 0.8168, 0]], "relaxed_in": "r²SCAN", "starting_structure": "a calculated one from the Alexandria database"}, "ground_state": {"method": "r²SCAN", "program": "dft", "energy_above_hull_meV_per_atom": 91, "band_gap_eV": 1.43, "magnetic_order": "none"}, "notes_on_the_results": {"notes": ["The gap with spin–orbit coupling is HSE06's, less the 0.03 eV that the coupling takes from the gap in r²SCAN on this structure.", "The remaining notes are on the crystal's structure and ground state.", "The crystal lies 91 meV per atom above another structure of this formula, a measured one (COD 9008846) in space group F-43m."]}, "run_times": {"this_property": ["HSE06 single point with band energies (8 atoms, 108 k-points, bands at 3 k-points): 17 s on 16 vCPUs (AMD EPYC).", "r²SCAN+SOC single point with band energies (8 atoms, 48 k-points, with a search for the band edges over many further k-points): 8 s on 16 vCPUs (AMD EPYC).", "Together these used 6.7 vCPU-minutes.", "Of these, the runs added for a study of the band edges with spin–orbit coupling (methods run: r²SCAN+SOC) used 2.1 vCPU-minutes.", "A calculation may also rest on runs that weren't added for it."]}}